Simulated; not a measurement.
{"formula": "Pt5SnP", "space_group": "P4/mmm", "property": "relaxed structure and formation energy", "method": {"name": "r²SCAN", "program": "our DFT code", "known_error": "On alloys and other crystals with few anions or none in our tests, it missed measured formation enthalpies by 0.05 eV per atom and volumes by 1.5% on average."}, "notes": ["A learned potential took the relaxation's first steps, and DFT finished it. No distortion of lower symmetry was looked for, except any that an order of spins or orbitals brings, so the crystal may be unstable against one.", "The values with spin–orbit coupling rest on a further run, with no atom moved. All the others leave it out. In our tests on six compounds, our DFT code and VASP differed by 0.01 eV per atom on average in the coupling's effect on the formation energy.", "The hull is built from a list of measured and predicted phases of these elements, in the same method. Most of those were relaxed by a learned potential and then loosely by DFT, which in a few left the potential's cell as it was.", "In our tests the cohesive energies of 22 transition metals missed by 0.4 eV per atom on average, and a compound carries its elements' errors in proportion.", "The states at the Fermi level are averaged over about 0.1 eV.", "A label such as Pt1 counts that element's sites, in the structure's order.", "Our list of phases has no other structure of this formula, so none was compared.", "r²SCAN puts grey tin, the reference for Sn, about 0.1 eV per atom too far below white tin, the metal (against the real difference in Mehl et al., arXiv:2010.07168). So a metal's formation energy can be about 0.1 eV too high for each Sn atom, as our fit to measured intermetallics also finds, with a wide scatter. That changes its energy above the hull only where elemental Sn is a competing phase."], "structure": {"cell": {"a": 3.955, "c": 7.109}, "sites": [["Pt", "1a", 0, 0, 0], ["Pt", "4i", 0, 0.5, 0.2997], ["Sn", "1c", 0.5, 0.5, 0], ["P", "1b", 0, 0, 0.5]], "relaxed_in": "r²SCAN", "before_relaxation": {"source": "a calculated one from the Materials Project", "space_group": "P4/mmm", "cell": {"a": 3.996, "c": 7.16}, "sites": [["Pt", "1a", 0, 0, 0], ["Pt", "4i", 0, 0.5, 0.2997], ["Sn", "1c", 0.5, 0.5, 0], ["P", "1b", 0, 0, 0.5]]}}, "values": {"formation_energy_eV_per_atom": -0.415, "energy_above_hull_meV_per_atom": 19, "cohesive_energy_eV_per_atom": 5.42, "band_gap_eV": 0.0, "states_at_fermi_level_per_eV_per_atom": 0.33, "unenhanced_sommerfeld_coefficient_mJ_per_K2_per_mol_of_atoms": 0.78, "density_g_per_cm3": 16.8, "volume_Å3_per_atom": 15.89, "magnetic_order": "none", "formation_energy_with_spin_orbit_eV_per_atom": -0.367, "band_gap_with_spin_orbit_eV": 0.0, "states_at_fermi_level_with_spin_orbit_per_eV_per_atom": 0.37, "dimensions_of_bonding": 3, "is_polar": false, "nearest_neighbours_Å": {"Pt–P": 2.44, "Pt–Sn": 2.8}, "neighbours": {"Pt1": "4 Sn at 2.80 Å and 8 Pt at 2.91 Å [cuboctahedron]", "Pt2": "2 P at 2.44 Å (108° apart), 7 Pt (4 at 2.80, 1 at 2.85 and 2 at 2.91 Å) and 2 Sn at 2.91 Å", "Sn": "12 Pt (4 at 2.80 and 8 at 2.91 Å) [cuboctahedron]", "P": "8 Pt at 2.44 Å [PPt₈ cube]"}, "shortest_distances_of_other_pairs_Å": {"Sn–Sn": 3.96}, "lowest_mixture_of_other_formulas": [{"formula": "Pt5P2", "space_group": "C2/c", "share_of_atoms": 0.5, "formation_energy_eV_per_atom": -0.445, "structure_is_from": "the Materials Project"}, {"formula": "Pt3Sn", "space_group": "Pm-3m", "share_of_atoms": 0.429, "formation_energy_eV_per_atom": -0.393, "structure_is_from": "the Materials Project"}, {"formula": "PtSn", "space_group": "P6_3/mmc", "share_of_atoms": 0.071, "formation_energy_eV_per_atom": -0.607, "structure_is_from": "the Materials Project"}], "energy_above_that_mixture_meV_per_atom": 19}, "notes_on_the_results": {"notes": ["The formation energy is relative to fcc Pt, grey Sn and black P (measured enthalpies start from red P or else from white P, which lies higher).", "The relaxed crystal is itself among the listed phases, one from the Materials Project, and the Materials Project or the COD lists a sample in its space group.", "No lower state came from starting with parallel spins."]}, "run_times": {"relaxation_and_ground_state": ["Our DFT code, r²SCAN single point, 5 runs (7 atoms): from 6 s (294 k-points, light settings) to 28 s (294 k-points, spin-polarised, light settings) on 4 vCPUs, summing to 64 s.", "Our DFT code, r²SCAN relaxation (7 atoms, 384 k-points, 6 steps): 28 s on 4 vCPUs (AMD EPYC).", "Our DFT code, r²SCAN single point with band energies (7 atoms, 384 k-points, bands at 205 k-points): 15 s on 4 vCPUs (AMD EPYC).", "Our DFT code, r²SCAN single point with density of states (7 atoms, 216 k-points, 1,728-point k-mesh for the density of states): 11 s on 4 vCPUs (AMD EPYC).", "Our DFT code, r²SCAN+SOC single point with density of states (7 atoms, 216 k-points, 1,728-point k-mesh for the density of states): 46 s on 16 vCPUs (AMD EPYC).", "Together these used 20 vCPU-minutes."]}}